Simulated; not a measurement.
{"formula": "NbVP", "space_group": "Pnma", "property": "electric field gradients and quadrupole couplings", "method": {"name": "r²SCAN", "program": "dft", "known_error": "In our tests on 74 crystals, 83 quadrupole couplings of various elements lay typically 10% from the measured ones, and within 25% four times in five, though small ones can be far off."}, "notes": ["The gradients are for atoms at rest. Vzz is the tensor's principal value of largest size. A coupling is the size of eQVzz/h, for the isotope's tabulated quadrupole moment Q (Stone, IAEA, INDC(NDS)-0833, 2021)."], "caution": "Some of these results are doubtful; see the notes after them.", "structure": {"cell": {"a": 6.39, "b": 3.403, "c": 7.693}, "sites": [["Nb", "4c", 0.0389, 0.25, 0.168], ["V", "4c", 0.1361, 0.25, 0.5573], ["P", "4c", 0.2605, 0.25, 0.8605]], "relaxed_in": "r²SCAN", "starting_structure": "a calculated one from the Materials Project"}, "values": {"sites": {"Nb": {"Vzz_1e21_V_per_m2": -2.04, "asymmetry": 0.7, "Vzz_axis": "at 82° to its shortest bond (to P)", "isotope": "93Nb", "quadrupole_coupling_size_MHz": 15.8, "highest_NQR_line_MHz": 2.52}, "V": {"Vzz_1e21_V_per_m2": -2.01, "asymmetry": 0.52, "isotope": "51V", "quadrupole_coupling_size_MHz": 2.53, "highest_NQR_line_MHz": 0.526}, "P": {"Vzz_1e21_V_per_m2": 2.0, "asymmetry": 0.54}}}, "ground_state": {"method": "r²SCAN", "program": "dft", "energy_above_hull_meV_per_atom": 0, "magnetic_order": "none"}, "notes_on_the_results": {"notes": ["By Löwdin's projections, Nb's d orbitals hold 4.50 electrons, and dxy + dx²−y² − (dxz + dyz)/2 − dz² is −0.06, with z along the axis of Vzz. These counts move charge from anions to cations, so they compare only between sites with like neighbours, and to about 0.03 electron. A positive imbalance makes Vzz more positive, but uneven p orbitals, which aren't counted, often outweigh it.", "At V and P, a coarser mesh of k-points may change the gradient by up to a quarter, or by 0.04 × 10²¹ V/m² where it is small."]}, "run_times": {"this_property": ["r²SCAN single point with electric field gradients (12 atoms, 1,092 k-points): 9 s on 16 vCPUs (AMD EPYC).", "r²SCAN single point with electric field gradients (12 atoms, 540 k-points): 14 s on 4 vCPUs (AMD EPYC).", "r²SCAN single point (12 atoms, 540 k-points): 19 s on 4 vCPUs (AMD EPYC).", "Together these used 4.6 vCPU-minutes."]}}